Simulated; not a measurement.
{"formula": "Rb2Pt3S4", "space_group": "Fmmm", "property": "band gap under pressure", "method": {"name": "r²SCAN+rVV10, from cells of slightly less and more volume with the shape and atoms relaxed, at 0 K", "program": "dft", "known_error": "In our tests of r²SCAN on nine mostly stiff crystals without moments, the gap's dE/d ln V was on average 1.0 eV from the measured one and its dE/dP 7 meV per GPa, though a soft crystal's error per GPa can be many times that."}, "notes": ["The slopes leave out spin–orbit coupling, which can change them.", "The remaining notes are on the crystal's structure and ground state.", "The gap in r²SCAN+rVV10 is typically 20 to 30% too narrow, by our tests."], "values": {"gap_slope_with_pressure_meV_per_GPa": -46.1, "gap_slope_with_log_volume_eV": 1.3, "least_direct_gap_slope_with_log_volume_eV": 1.44, "hydrostatic_bulk_modulus_GPa": 28.1}, "structure": {"cell": {"a": 6.344, "b": 10.894, "c": 12.715}, "sites": [["Rb", "8i", 0, 0, 0.3479], ["Pt", "4a", 0, 0, 0], ["Pt", "8e", 0.25, 0.25, 0], ["S", "16m", 0, 0.1671, 0.1172]], "relaxed_in": "r²SCAN+rVV10", "starting_structure": "a measured one from the Crystallography Open Database"}, "ground_state": {"method": "r²SCAN+rVV10", "program": "dft", "energy_above_hull_meV_per_atom": 16, "band_gap_eV": 1.55, "band_gap_with_spin_orbit_eV": 1.53, "magnetic_order": "none"}, "notes_on_the_results": {"notes": ["With 2% less and more volume (steps of 0.02 in ln V), and the shape and atoms relaxed, the pressure changes by +0.60 and −0.53 GPa, which is a bulk modulus of 28.1 GPa. Each 1% of volume changes a by 0.23%, b by 0.03% and c by 0.74%.", "The r²SCAN+rVV10 gap changes by −27 meV when squeezed and by +25 meV when stretched, so dE/d ln V is 1.30 eV and dE/dP is −46.1 meV per GPa.", "The least direct gap changes by −31 meV when squeezed and by +26 meV when stretched, so its dE/d ln V is 1.44 eV and its dE/dP is −51.0 meV per GPa."]}, "run_times": {"this_property": ["r²SCAN+rVV10 relaxation in a fixed cell, 6 runs (9 atoms, 180 k-points): from 6 s (1 step) to 52 s (4 steps) on 16 vCPUs, summing to 1.7 min.", "r²SCAN+rVV10 single point with band energies, 3 runs (9 atoms, 45 k-points, bands at 35 k-points): 9 to 12 s each on 4 vCPUs (AMD EPYC), summing to 33 s.", "Together these used 30 vCPU-minutes."]}}